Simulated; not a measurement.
{"formula": "In2AsP", "space_group": "P-4m2", "property": "point defect", "of": {"defect": "Sn on In's site"}, "method": {"name": "r²SCAN+rVV10 supercell at one k-point, searched from several starting structures in PBEsol, corrected for its size, and set against HSE06's band edges", "program": "VASP 6.6.1, with our DFT code for the band edges and the permittivity, and pydefect 0.10.1 for the correction", "known_error": "Twenty donors' levels were 0.15 eV from measured ones on average, but the seven deeper than 0.1 eV were 0.4 off and the worst 1.4; formation energies were 0.5 eV off for Schottky and Frenkel pairs, nearly all in halides, and a like calculation of neutral oxygen vacancies was 0.8 eV off."}, "notes": ["Charges from +1 to −1 were calculated, in a supercell of 48 atoms whose images lie 11.2 Å apart. There, at one mean-value k-point, away from Γ, VASP relaxed ten defect structures with PBEsol, and then, with r²SCAN+rVV10, the best at each charge that the defect held. A relaxation stops, often at its first step in the second functional, once it is predicted to gain under 4 meV more in the first or 8 meV in the second, and that gain is counted. One that runs out of steps may have up to 50 meV left. The size correction (after Kumagai and Oba) uses a static permittivity of 13.9 to 14.0 by axis.", "Only the nearest neighbours are listed, so longer bonds may be left out."], "caution": "Some of these results are doubtful; see the notes after them.", "values": {"host_band_gap_eV": 0.88, "stable_charges": [1, 0], "transition_levels": [{"charges": "+1/0", "above_valence_band_eV": 0.88, "below_conduction_band_eV": 0.01, "kind": "shallow donor"}], "formation_energy_with_fermi_level_at_valence_band_top_eV": {"+1": -0.58, "0": 0.3}, "formation_energy_with_fermi_level_in_mid_gap_eV": -0.14, "growth_for_these_energies": {"favours_the_defect": "most", "chemical_potentials_from_elements_at_0_K_eV": {"Sn": -0.07, "In": -0.62}, "in_equilibrium_with": ["solid InP from the Materials Project", "solid SnAs from the Materials Project"]}}, "structure": {"cell": {"a": 4.231, "c": 5.98}, "sites": [["In", "2g", 0, 0.5, 0.2578], ["As", "1a", 0, 0, 0], ["P", "1c", 0.5, 0.5, 0.5]], "relaxed_in": "r²SCAN+rVV10", "starting_structure": "a calculated one from the Materials Project"}, "ground_state": {"method": "r²SCAN+rVV10", "program": "our DFT code", "energy_above_hull_meV_per_atom": 5, "magnetic_order": "none"}, "notes_on_the_results": {"notes": ["Aligned by the mean electrostatic potential, HSE06's valence-band top lies 0.18 eV below r²SCAN+rVV10's, and its conduction-band bottom 0.14 eV above r²SCAN+rVV10's, whose gap is 0.56 eV with the supercell's settings. Unless it is said below, a deep level stays put while those edges move, so its depth changes by that edge's shift.", "The level (+1/0) is shallow: no deeper state of its electron was found by a search that began in PBEsol, and a hydrogen-like model with a calculated band mass of 0.069 free-electron masses binds it by under 0.01 eV.", "At a charge of +1, it has 2 P at 2.54 Å and 2 As at 2.61 Å, where In had 2 P at 2.56 Å and 2 As at 2.62 Å.", "These energies put the crystal 5 meV per atom above its competing phases of other formulas, which is within the functional's error, so it is taken as level with them, which narrows the chemical potentials' range or fixes them.", "With the Fermi level at the valence-band top, the formation energy is 2.69 eV at a charge of −1. By these runs that charge is never stable, and in a larger cell the defect may not keep it.", "With the Fermi level less than 0.58 eV above the valence-band top its energy is below zero, so it would form until it had pushed the Fermi level back.", "Another form of this crystal is 3 meV per atom lower, so this one may be unstable to a distortion that this supercell can't hold.", "The remaining notes are on the crystal's structure and ground state.", "At its size, the gap in r²SCAN+rVV10 is typically 20 to 40% too narrow, by our tests, and can be under half the real one."]}, "run_times": {"this_property": ["Our DFT code, r²SCAN single point, 2 runs (4 atoms): 4 s (96 k-points) and 6 s (392 k-points) on 4 vCPUs (AMD EPYC).", "Our DFT code, r²SCAN single point with band energies, 3 runs (4 atoms): from 6 s (216 k-points, bands at 3 k-points) to 10 s (216 k-points, bands at 123 k-points) on 4 vCPUs (AMD EPYC), summing to 22 s.", "Our DFT code, HSE06 single point (4 atoms, 245 k-points): 21 s on 16 vCPUs (AMD EPYC).", "Our DFT code, r²SCAN DFPT Γ-point phonons, permittivity and Born charges with their ground state (4 atoms, 392 k-points, further k-points of its own for the field's response): 32 s on 16 vCPUs (AMD EPYC).", "pydefect, finite-size charge corrections, 11 runs: 2 to 3 s each on 4 vCPUs (AMD EPYC), summing to 23 s.", "Its runs, timed or not, include those on the perfect crystal, and any on an element, but not those behind its hull of competing phases."]}}